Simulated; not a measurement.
{"formula": "CrNi2Ir", "space_group": "Pmm2", "property": "Bader charges", "method": {"name": "r²SCAN, with Bader's analysis of the density", "program": "our DFT code", "known_error": "In our tests on over 100 crystals, our DFT code's and VASP's mean charges of an element differed by 0.01 e in the median, and by about 0.3 e at most, in perchlorates, where our DFT code's match a calculation with all the electrons."}, "notes": ["Sites are numbered by element in the order of the structure's list, and are given only where an element's atoms differ by 0.05 e or more.", "A Bader charge is not an oxidation state: in a salt it's usually smaller, and in an alloy it also counts how the atoms share the space.", "Our own script averages the atoms' charges, and gives any maximum of the density on a bond between two like atoms of a non-metal or metalloid to those atoms.", "Electrons between the atoms, as in an electride, count as an atom's unless the density has a maximum there.", "The values leave out spin–orbit coupling.", "The remaining notes are on the crystal's structure and ground state.", "r²SCAN puts the magnetic metals Cr, Fe and Co too low in energy beside many of their compounds, so one that has been made can seem unstable, most of all where that element is among its competing phases.", "r²SCAN can give a metal moments that are too large, or that the real one lacks, and can choose the wrong order."], "structure": {"cell": {"a": 2.626, "b": 3.586, "c": 5.101}, "sites": [["Cr", "1a", 0, 0, 0], ["Ni", "1a", 0, 0, 0.4824], ["Ni", "1d", 0.5, 0.5, 0.2527], ["Ir", "1d", 0.5, 0.5, 0.7462]], "relaxed_in": "r²SCAN", "starting_structure": "a calculated one from the Alexandria database"}, "values": {"mean_charges_e": {"Cr": 0.91, "Ni": -0.07, "Ir": -0.76}, "charges_of_unlike_sites_e": {"Ni1": 0.02, "Ni2": -0.17}, "mean_basin_volumes_Å3": {"Cr": 9.4, "Ni": 11.0, "Ir": 16.5}}, "ground_state": {"method": "r²SCAN", "program": "our DFT code", "energy_above_hull_meV_per_atom": 83, "magnetic_order": "antiferromagnetic"}, "run_times": {"this_property": ["Our DFT code, r²SCAN single point with Bader charges (8 atoms, 960 k-points, spin-polarised): 51 s on 16 vCPUs (Intel Xeon)."]}}